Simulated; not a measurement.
{"formula": "HfRhSi2", "space_group": "Pnma", "property": "electric field gradients and quadrupole couplings", "method": {"name": "r²SCAN", "program": "dft", "known_error": "In our tests on 74 crystals, 83 quadrupole couplings of various elements lay typically 10% from the measured ones, and within 25% four times in five, though small ones can be far off."}, "notes": ["The gradients are for atoms at rest. Vzz is the tensor's principal value of largest size. A coupling is the size of eQVzz/h, for the isotope's tabulated quadrupole moment Q (Stone, IAEA, INDC(NDS)-0833, 2021). A site's number counts its element's sites in the structure's order.", "Spin–orbit coupling is left out, which can move the gradients at and beside Hf. In our tests it moved some heavy elements' by next to nothing, and Bi's in Bi₂Se₃ by over half."], "caution": "Some of these results are doubtful; see the notes after them.", "structure": {"cell": {"a": 6.286, "b": 4.039, "c": 9.447}, "sites": [["Hf", "4c", 0.2434, 0.25, 0.1865], ["Rh", "4c", 0.085, 0.25, 0.9009], ["Si", "4c", 0.2295, 0.25, 0.4768], ["Si", "4c", 0.4554, 0.25, 0.8421]], "relaxed_in": "r²SCAN", "starting_structure": "a calculated one from the Alexandria database"}, "values": {"sites": {"Hf": {"Vzz_1e21_V_per_m2": -7.99, "asymmetry": 0.19, "Vzz_axis": "at 44° to its shortest bond (to Si)", "isotope": "177Hf", "quadrupole_coupling_size_MHz": 651, "highest_NQR_line_MHz": 139}, "Rh": {"Vzz_1e21_V_per_m2": 1.39, "asymmetry": 0.81}, "Si1": {"Vzz_1e21_V_per_m2": 1.75, "asymmetry": 0.18}, "Si2": {"Vzz_1e21_V_per_m2": -1.16, "asymmetry": 0.6}}}, "ground_state": {"method": "r²SCAN", "program": "dft", "energy_above_hull_meV_per_atom": 59, "magnetic_order": "none"}, "notes_on_the_results": {"notes": ["At Rh, Si1 and Si2, a coarser mesh of k-points may change the gradient by up to a quarter, or by 0.04 × 10²¹ V/m² where it is small.", "Where the asymmetry is near 1, Vzz's sign and axis say little."]}, "run_times": {"this_property": ["r²SCAN single point with electric field gradients, 2 runs (16 atoms): 11 s (360 k-points) and 20 s (770 k-points) on 16 vCPUs (AMD EPYC)."]}}